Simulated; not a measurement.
{"formula": "InGaP2S8", "space_group": "P222", "property": "infrared spectrum", "method": {"name": "r²SCAN+rVV10, from the harmonic vibrations at Γ and the Born charges, with the response to a field in r²SCAN", "program": "dft", "known_error": "In our tests of r²SCAN on 200 measured infrared and Raman lines of 41 crystals, half of the frequencies were within 1.6% and nine in ten within 7%, soft ones worst, but no intensity was compared with a measurement."}, "notes": ["By symmetry, the optical modes are 6A, seen in Raman spectra alone; and 9B1 + 9B2 + 9B3, seen in both Raman and infrared spectra.", "Only a few kinds of bond are examined in naming a mode's motion, so it may also stretch others.", "The lines are at their harmonic, transverse frequencies. Stability away from Γ wasn't calculated. Intensities are areas, averaged over directions and for a mole of the formula as it's written. A relative one has the largest as 100, and is null where symmetry forbids the line. Brackets give the direction of the field that is absorbed. Only the main shares of the kinetic energy are given.", "The remaining notes are on the crystal's structure and ground state.", "The gap in r²SCAN+rVV10 is typically 20 to 30% too narrow, by our tests."], "caution": "Some of these results are doubtful; see the notes after them.", "values": {"infrared_active_lines": 27, "strongest_line_cm-1": 378, "its_intensity_km_per_mol": 622, "total_intensity_km_per_mol": 3379, "highest_polar_longitudinal_frequency_cm-1": 582, "lines": [{"frequency_cm-1": 32, "symmetry": "B2 (∥ b)", "relative_intensity": 0, "raman_active": true, "kinetic_energy": "S 64%"}, {"frequency_cm-1": 37, "symmetry": "B3 (∥ a)", "relative_intensity": 0, "raman_active": true, "kinetic_energy": "In 44%, S 37%"}, {"frequency_cm-1": 49, "symmetry": "B1 (∥ c)", "relative_intensity": 0, "raman_active": true, "kinetic_energy": "S 34%, Ga 30%, In 28%"}, {"frequency_cm-1": 64, "symmetry": "B3 (∥ a)", "relative_intensity": 0, "raman_active": true, "kinetic_energy": "S 82%"}, {"frequency_cm-1": 66, "symmetry": "B1 (∥ c)", "relative_intensity": 2, "raman_active": true, "kinetic_energy": "S 54%, In 34%"}, {"frequency_cm-1": 79, "symmetry": "B2 (∥ b)", "relative_intensity": 0, "raman_active": true, "kinetic_energy": "S 74%, Ga 20%"}, {"frequency_cm-1": 91, "symmetry": "B3 (∥ a)", "relative_intensity": 1, "raman_active": true, "kinetic_energy": "S 78%"}, {"frequency_cm-1": 105, "symmetry": "B1 (∥ c)", "relative_intensity": 2, "raman_active": true, "kinetic_energy": "S 54%, Ga 32%"}, {"frequency_cm-1": 113, "symmetry": "B2 (∥ b)", "relative_intensity": 2, "raman_active": true, "kinetic_energy": "S 62%, Ga 22%"}, {"frequency_cm-1": 135, "symmetry": "A", "relative_intensity": null, "raman_active": true, "kinetic_energy": "S 100%"}, {"frequency_cm-1": 147, "symmetry": "A", "relative_intensity": null, "raman_active": true, "kinetic_energy": "S 100%"}, {"frequency_cm-1": 194, "symmetry": "B1 (∥ c)", "relative_intensity": 0, "raman_active": true, "kinetic_energy": "S 76%, P 20%"}, {"frequency_cm-1": 195, "symmetry": "B2 (∥ b)", "relative_intensity": 0, "raman_active": true, "kinetic_energy": "S 75%, P 18%"}, {"frequency_cm-1": 195, "symmetry": "B3 (∥ a)", "relative_intensity": 0, "raman_active": true, "kinetic_energy": "S 79%, P 18%"}, {"frequency_cm-1": 211, "symmetry": "B1 (∥ c)", "relative_intensity": 0, "raman_active": true, "kinetic_energy": "S 76%, P 21%"}, {"frequency_cm-1": 249, "symmetry": "B2 (∥ b)", "relative_intensity": 46, "raman_active": true, "kinetic_energy": "S 48%, In 45%"}, {"frequency_cm-1": 287, "symmetry": "B3 (∥ a)", "relative_intensity": 41, "raman_active": true, "kinetic_energy": "Ga 53%, S 42%"}, {"frequency_cm-1": 304, "symmetry": "B1 (∥ c)", "relative_intensity": 1, "raman_active": true, "kinetic_energy": "S 91%"}, {"frequency_cm-1": 307, "symmetry": "B3 (∥ a)", "relative_intensity": 2, "raman_active": true, "kinetic_energy": "S 89%"}, {"frequency_cm-1": 312, "symmetry": "B1 (∥ c)", "relative_intensity": 4, "raman_active": true, "kinetic_energy": "S 81%, Ga 18%"}, {"frequency_cm-1": 334, "symmetry": "A", "relative_intensity": null, "raman_active": true, "kinetic_energy": "S 100%"}, {"frequency_cm-1": 335, "symmetry": "B2 (∥ b)", "relative_intensity": 0, "raman_active": true, "kinetic_energy": "S 79%, Ga 21%"}, {"frequency_cm-1": 340, "symmetry": "A", "relative_intensity": null, "raman_active": true, "kinetic_energy": "S 100%"}, {"frequency_cm-1": 368, "symmetry": "B2 (∥ b)", "relative_intensity": 55, "raman_active": true, "kinetic_energy": "S 77%, P 16%"}, {"frequency_cm-1": 378, "symmetry": "B3 (∥ a)", "relative_intensity": 100, "raman_active": true, "kinetic_energy": "S 71%, P 19%"}, {"frequency_cm-1": 407, "symmetry": "A", "relative_intensity": null, "raman_active": true, "kinetic_energy": "S 100%"}, {"frequency_cm-1": 421, "symmetry": "A", "relative_intensity": null, "raman_active": true, "kinetic_energy": "S 100%"}, {"frequency_cm-1": 525, "symmetry": "B1 (∥ c)", "relative_intensity": 53, "raman_active": true, "kinetic_energy": "P 58%, S 41%", "motion": "stretches P–S"}, {"frequency_cm-1": 528, "symmetry": "B2 (∥ b)", "relative_intensity": 75, "raman_active": true, "kinetic_energy": "P 64%, S 33%", "motion": "stretches P–S"}, {"frequency_cm-1": 533, "symmetry": "B3 (∥ a)", "relative_intensity": 38, "raman_active": true, "kinetic_energy": "P 60%, S 39%", "motion": "stretches P–S"}, {"frequency_cm-1": 538, "symmetry": "B1 (∥ c)", "relative_intensity": 4, "raman_active": true, "kinetic_energy": "P 56%, S 42%", "motion": "stretches P–S"}, {"frequency_cm-1": 559, "symmetry": "B3 (∥ a)", "relative_intensity": 78, "raman_active": true, "kinetic_energy": "P 63%, S 32%", "motion": "stretches P–S"}, {"frequency_cm-1": 561, "symmetry": "B2 (∥ b)", "relative_intensity": 36, "raman_active": true, "kinetic_energy": "P 59%, S 39%", "motion": "stretches P–S"}]}, "structure": {"cell": {"a": 5.743, "b": 6.104, "c": 9.228}, "sites": [["In", "1a", 0, 0, 0], ["Ga", "1g", 0, 0.5, 0.5], ["P", "1c", 0, 0.5, 0], ["P", "1h", 0.5, 0.5, 0.5], ["S", "4u", 0.2103, 0.2975, 0.1236], ["S", "4u", 0.278, 0.299, 0.6149]], "relaxed_in": "r²SCAN+rVV10", "starting_structure": "a calculated one, made by putting other elements into a structure from the Materials Project or the Crystallography Open Database and relaxing it with the learned potential PET-OMat"}, "ground_state": {"method": "r²SCAN+rVV10", "program": "dft", "energy_above_hull_meV_per_atom": 80, "magnetic_order": "none"}, "notes_on_the_results": {"notes": ["The Born charges, as means over directions and each element's atoms, are 2.45 for In, 2.17 for Ga, 2.43 for P and −1.19 for S. A line's dipole needn't follow from the mean Born charges, since their principal values run from 1.33 to 4.49 for In, from 0.94 to 3.96 for Ga, from 1.20 to 4.72 for P and from −2.17 to −0.35 for S.", "In this method a strain lowers the structure's energy, so it is mechanically unstable, and these values are for it undistorted."]}, "run_times": {"this_property": ["r²SCAN+rVV10 finite-difference Γ-point phonons with their ground state (12 atoms, 75 k-points): 1.7 min on 16 vCPUs (AMD EPYC).", "r²SCAN DFPT permittivity and Born charges with their ground state (12 atoms, 75 k-points, further k-points of its own for the field's response): 29 s on 4 vCPUs (Intel Xeon 6975P-C).", "Together these used 29 vCPU-minutes."]}}